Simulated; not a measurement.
{"series": "A molecule breaks one of a surface atom's bonds (the etchant: HF; the proton's relay: NH₃; the atom's end groups: F(OH); the atom's bonds to the solid: 2; the kind of bond: one to the solid)", "what_changes": "the surface and its site", "about": "These values are gathered from the members' own records, and the series may have further members that aren't given here. A pair of members is compared in the methods that have both. The methods disagree on it if two put it in opposite orders, each by more than any stated margin, and it's otherwise too close to tell if one is within that margin. Signs are counted likewise. A percentage is null where the mean size is within the margin. Agreement between methods doesn't show that they're right.", "quantities": [{"quantity": "the barrier from the lowest earlier minimum on the surface to the saddle, in eV", "methods_and_checks": ["Plane-wave PAW DFT on slabs in the DFT code, with no zero-point terms. A learned potential proposed the structures, r²SCAN+rVV10 converged them, and any other method is a single point on those. Where 17 saddles from the same search were set against experiments, mostly for small molecules on silicon and metals, r²SCAN+rVV10's energy from the gas was off by 0.38 eV on average (70% of their mean size), and too low in 16. Against seven measured activation energies of eliminations from silanes, halodisilanes and germanes in the gas, r²SCAN+rVV10 with zero-point terms was off by 0.18 eV on average (8%), and missed our mark on the changes between like reactions (0.28 eV off, or about 100% of their mean size). On those molecules ωB97M-V (7%) and CCSD(T) (5%) met our marks. The highest step of one atom's removal didn't predict the measured activation energies of eight whole etches of Si and SiO₂, and missed our mark. Three of those, all by halogens or their atoms, had a stage for which no path to a stable product was found, and the other five were off by 0.8 eV on average (about 80%). RPBE has no dispersion term, so can put a state that dispersion binds, as it does a large adsorbed molecule, far too high. The methods' agreement is therefore also counted without it. A value “on a cluster” is a hybrid's on the slab, corrected to the named method on a cluster that is cut from it, and so isn't independent of that hybrid's."], "members": [{"member": "amorphous SiO₂ with 4.1 OH per nm²; site 2; (*O)₂SiF(OH); bond to *O (a back bond)", "note": "Its own record lists a doubt. It counts from an adsorbed form off the path, and 0.38 eV of it in r²SCAN+rVV10 is only the rise from there to the path's start. In its adsorbed complex a proton is shared or has passed to a base.", "r²SCAN+rVV10": 0.62, "CCSD(T) on a cluster": 0.56, "HSE06-D3(BJ)": 0.58, "rev-vdW-DF2": 0.63, "RPBE": 0.64, "ωB97M-V": 0.56}, {"member": "α-quartz SiO₂(0001) with 9.7 geminal silanols per nm²; site 1; (*O)₂SiF(OH); bond to *O (a back bond)", "note": "In its adsorbed complex a proton is shared or has passed to a base.", "r²SCAN+rVV10": 1.17, "CCSD(T) on a cluster": 1.2, "HSE06-D3(BJ)": 1.31, "rev-vdW-DF2": 1.32, "RPBE": 1.73, "ωB97M-V": 1.15}], "agreement": {"margin": 0.03, "all methods but CCSD(T) on a cluster and RPBE": {"on_each_member's_sign": {"agree": 2, "disagree": 0}, "on_each_pair's_order": {"agree": 1, "disagree": 0}}, "all methods": {"on_each_member's_sign": {"agree": 2, "disagree": 0}, "on_each_pair's_order": {"agree": 1, "disagree": 0}}, "HSE06-D3(BJ) against r²SCAN+rVV10": {"on_each_member's_sign": {"agree": 2, "disagree": 0}, "on_each_pair's_order": {"agree": 1, "disagree": 0}, "mean_difference": 0.05, "mean_absolute_difference_as_percent_of_the_mean_size": 10.1, "mean_absolute_difference_in_changes_between_members_as_percent_of_their_mean_size": 32.7}, "rev-vdW-DF2 against r²SCAN+rVV10": {"on_each_member's_sign": {"agree": 2, "disagree": 0}, "on_each_pair's_order": {"agree": 1, "disagree": 0}, "mean_difference": 0.08, "mean_absolute_difference_as_percent_of_the_mean_size": 8.9, "mean_absolute_difference_in_changes_between_members_as_percent_of_their_mean_size": 25.5}, "ωB97M-V against r²SCAN+rVV10": {"on_each_member's_sign": {"agree": 2, "disagree": 0}, "on_each_pair's_order": {"agree": 1, "disagree": 0}, "mean_difference": -0.04, "mean_absolute_difference_as_percent_of_the_mean_size": 4.5, "mean_absolute_difference_in_changes_between_members_as_percent_of_their_mean_size": 7.3}, "CCSD(T) on a cluster against r²SCAN+rVV10": {"on_each_member's_sign": {"agree": 2, "disagree": 0}, "on_each_pair's_order": {"agree": 1, "disagree": 0}, "mean_difference": -0.015, "mean_absolute_difference_as_percent_of_the_mean_size": 5.0, "mean_absolute_difference_in_changes_between_members_as_percent_of_their_mean_size": 16.4}, "RPBE against r²SCAN+rVV10": {"on_each_member's_sign": {"agree": 2, "disagree": 0}, "on_each_pair's_order": {"agree": 1, "disagree": 0}, "mean_difference": 0.29, "mean_absolute_difference_as_percent_of_the_mean_size": 32.4, "mean_absolute_difference_in_changes_between_members_as_percent_of_their_mean_size": 98.2}}}, {"quantity": "the largest rise on the whole way from the reactants to the products, any desorption included, in eV", "methods_and_checks": ["Plane-wave PAW DFT on slabs in the DFT code, with no zero-point terms. A learned potential proposed the structures, r²SCAN+rVV10 converged them, and any other method is a single point on those. Where 17 saddles from the same search were set against experiments, mostly for small molecules on silicon and metals, r²SCAN+rVV10's energy from the gas was off by 0.38 eV on average (70% of their mean size), and too low in 16. Against seven measured activation energies of eliminations from silanes, halodisilanes and germanes in the gas, r²SCAN+rVV10 with zero-point terms was off by 0.18 eV on average (8%), and missed our mark on the changes between like reactions (0.28 eV off, or about 100% of their mean size). On those molecules ωB97M-V (7%) and CCSD(T) (5%) met our marks. The highest step of one atom's removal didn't predict the measured activation energies of eight whole etches of Si and SiO₂, and missed our mark. Three of those, all by halogens or their atoms, had a stage for which no path to a stable product was found, and the other five were off by 0.8 eV on average (about 80%). RPBE has no dispersion term, so can put a state that dispersion binds, as it does a large adsorbed molecule, far too high. The methods' agreement is therefore also counted without it. A value “on a cluster” is a hybrid's on the slab, corrected to the named method on a cluster that is cut from it, and so isn't independent of that hybrid's."], "members": [{"member": "amorphous SiO₂ with 4.1 OH per nm²; site 2; (*O)₂SiF(OH); bond to *O (a back bond)", "note": "Its own record lists a doubt. In its adsorbed complex a proton is shared or has passed to a base. It includes the relay's own desorption. In r²SCAN+rVV10 its surface after the step lies 0.31 eV above the lowest product found, so a better way to the gas may need up to that much less.", "r²SCAN+rVV10": 1.32, "CCSD(T) on a cluster": 1.02, "HSE06-D3(BJ)": 1.21, "rev-vdW-DF2": 1.29, "RPBE": 0.76, "ωB97M-V": 1.11}, {"member": "α-quartz SiO₂(0001) with 9.7 geminal silanols per nm²; site 1; (*O)₂SiF(OH); bond to *O (a back bond)", "note": "In its adsorbed complex a proton is shared or has passed to a base.", "r²SCAN+rVV10": 1.17, "CCSD(T) on a cluster": 1.2, "HSE06-D3(BJ)": 1.31, "rev-vdW-DF2": 1.32, "RPBE": 1.73, "ωB97M-V": 1.15}], "agreement": {"margin": 0.03, "all methods but CCSD(T) on a cluster and RPBE": {"on_each_member's_sign": {"agree": 2, "disagree": 0}, "on_each_pair's_order": {"agree": 0, "disagree": 1}}, "all methods": {"on_each_member's_sign": {"agree": 2, "disagree": 0}, "on_each_pair's_order": {"agree": 0, "disagree": 1}}, "HSE06-D3(BJ) against r²SCAN+rVV10": {"on_each_member's_sign": {"agree": 2, "disagree": 0}, "on_each_pair's_order": {"agree": 0, "disagree": 1}, "mean_difference": 0.015, "mean_absolute_difference_as_percent_of_the_mean_size": 10.0, "mean_absolute_difference_in_changes_between_members_as_percent_of_their_mean_size": 166.7}, "rev-vdW-DF2 against r²SCAN+rVV10": {"on_each_member's_sign": {"agree": 2, "disagree": 0}, "on_each_pair's_order": {"agree": 0, "disagree": 0, "too_close_to_tell": 1}, "mean_difference": 0.06, "mean_absolute_difference_as_percent_of_the_mean_size": 7.2, "mean_absolute_difference_in_changes_between_members_as_percent_of_their_mean_size": 120.0}, "ωB97M-V against r²SCAN+rVV10": {"on_each_member's_sign": {"agree": 2, "disagree": 0}, "on_each_pair's_order": {"agree": 0, "disagree": 1}, "mean_difference": -0.115, "mean_absolute_difference_as_percent_of_the_mean_size": 9.2, "mean_absolute_difference_in_changes_between_members_as_percent_of_their_mean_size": 126.7}, "CCSD(T) on a cluster against r²SCAN+rVV10": {"on_each_member's_sign": {"agree": 2, "disagree": 0}, "on_each_pair's_order": {"agree": 0, "disagree": 1}, "mean_difference": -0.135, "mean_absolute_difference_as_percent_of_the_mean_size": 13.3, "mean_absolute_difference_in_changes_between_members_as_percent_of_their_mean_size": 220.0}, "RPBE against r²SCAN+rVV10": {"on_each_member's_sign": {"agree": 2, "disagree": 0}, "on_each_pair's_order": {"agree": 0, "disagree": 1}, "mean_difference": 0.0, "mean_absolute_difference_as_percent_of_the_mean_size": 45.0, "mean_absolute_difference_in_changes_between_members_as_percent_of_their_mean_size": 746.7}}}, {"quantity": "the saddle's energy from the gas, in eV", "methods_and_checks": ["Plane-wave PAW DFT on slabs in the DFT code, with no zero-point terms. A learned potential proposed the structures, r²SCAN+rVV10 converged them, and any other method is a single point on those. Where 17 saddles from the same search were set against experiments, mostly for small molecules on silicon and metals, r²SCAN+rVV10's energy from the gas was off by 0.38 eV on average (70% of their mean size), and too low in 16. Against seven measured activation energies of eliminations from silanes, halodisilanes and germanes in the gas, r²SCAN+rVV10 with zero-point terms was off by 0.18 eV on average (8%), and missed our mark on the changes between like reactions (0.28 eV off, or about 100% of their mean size). On those molecules ωB97M-V (7%) and CCSD(T) (5%) met our marks. The highest step of one atom's removal didn't predict the measured activation energies of eight whole etches of Si and SiO₂, and missed our mark. Three of those, all by halogens or their atoms, had a stage for which no path to a stable product was found, and the other five were off by 0.8 eV on average (about 80%). RPBE has no dispersion term, so can put a state that dispersion binds, as it does a large adsorbed molecule, far too high. The methods' agreement is therefore also counted without it. A value “on a cluster” is a hybrid's on the slab, corrected to the named method on a cluster that is cut from it, and so isn't independent of that hybrid's."], "members": [{"member": "amorphous SiO₂ with 4.1 OH per nm²; site 2; (*O)₂SiF(OH); bond to *O (a back bond)", "note": "Its own record lists a doubt. In its adsorbed complex a proton is shared or has passed to a base.", "r²SCAN+rVV10": -1.12, "CCSD(T) on a cluster": -0.8, "HSE06-D3(BJ)": -0.9, "rev-vdW-DF2": -0.94, "RPBE": -0.09, "ωB97M-V": -0.93}, {"member": "α-quartz SiO₂(0001) with 9.7 geminal silanols per nm²; site 1; (*O)₂SiF(OH); bond to *O (a back bond)", "note": "In its adsorbed complex a proton is shared or has passed to a base.", "r²SCAN+rVV10": -0.29, "CCSD(T) on a cluster": 0.06, "HSE06-D3(BJ)": -0.04, "rev-vdW-DF2": -0.05, "RPBE": 0.86, "ωB97M-V": -0.04}], "agreement": {"margin": 0.03, "all methods but CCSD(T) on a cluster and RPBE": {"on_each_member's_sign": {"agree": 2, "disagree": 0}, "on_each_pair's_order": {"agree": 1, "disagree": 0}}, "all methods": {"on_each_member's_sign": {"agree": 1, "disagree": 1}, "on_each_pair's_order": {"agree": 1, "disagree": 0}}, "HSE06-D3(BJ) against r²SCAN+rVV10": {"on_each_member's_sign": {"agree": 2, "disagree": 0}, "on_each_pair's_order": {"agree": 1, "disagree": 0}, "mean_difference": 0.235, "mean_absolute_difference_as_percent_of_the_mean_size": 33.3, "mean_absolute_difference_in_changes_between_members_as_percent_of_their_mean_size": 3.6}, "rev-vdW-DF2 against r²SCAN+rVV10": {"on_each_member's_sign": {"agree": 2, "disagree": 0}, "on_each_pair's_order": {"agree": 1, "disagree": 0}, "mean_difference": 0.21, "mean_absolute_difference_as_percent_of_the_mean_size": 29.8, "mean_absolute_difference_in_changes_between_members_as_percent_of_their_mean_size": 7.2}, "ωB97M-V against r²SCAN+rVV10": {"on_each_member's_sign": {"agree": 2, "disagree": 0}, "on_each_pair's_order": {"agree": 1, "disagree": 0}, "mean_difference": 0.22, "mean_absolute_difference_as_percent_of_the_mean_size": 31.2, "mean_absolute_difference_in_changes_between_members_as_percent_of_their_mean_size": 7.2}, "CCSD(T) on a cluster against r²SCAN+rVV10": {"on_each_member's_sign": {"agree": 1, "disagree": 1}, "on_each_pair's_order": {"agree": 1, "disagree": 0}, "mean_difference": 0.335, "mean_absolute_difference_as_percent_of_the_mean_size": 47.5, "mean_absolute_difference_in_changes_between_members_as_percent_of_their_mean_size": 3.6}, "RPBE against r²SCAN+rVV10": {"on_each_member's_sign": {"agree": 1, "disagree": 1}, "on_each_pair's_order": {"agree": 1, "disagree": 0}, "mean_difference": 1.09, "mean_absolute_difference_as_percent_of_the_mean_size": 154.6, "mean_absolute_difference_in_changes_between_members_as_percent_of_their_mean_size": 14.5}}}, {"quantity": "the adsorption energy, in eV", "methods_and_checks": ["Plane-wave PAW DFT on slabs in the DFT code, with no zero-point terms. A learned potential proposed the structures, r²SCAN+rVV10 converged them, and any other method is a single point on those. Where 17 saddles from the same search were set against experiments, mostly for small molecules on silicon and metals, r²SCAN+rVV10's energy from the gas was off by 0.38 eV on average (70% of their mean size), and too low in 16. Against seven measured activation energies of eliminations from silanes, halodisilanes and germanes in the gas, r²SCAN+rVV10 with zero-point terms was off by 0.18 eV on average (8%), and missed our mark on the changes between like reactions (0.28 eV off, or about 100% of their mean size). On those molecules ωB97M-V (7%) and CCSD(T) (5%) met our marks. The highest step of one atom's removal didn't predict the measured activation energies of eight whole etches of Si and SiO₂, and missed our mark. Three of those, all by halogens or their atoms, had a stage for which no path to a stable product was found, and the other five were off by 0.8 eV on average (about 80%). RPBE has no dispersion term, so can put a state that dispersion binds, as it does a large adsorbed molecule, far too high. The methods' agreement is therefore also counted without it. A value “on a cluster” is a hybrid's on the slab, corrected to the named method on a cluster that is cut from it, and so isn't independent of that hybrid's."], "members": [{"member": "amorphous SiO₂ with 4.1 OH per nm²; site 2; (*O)₂SiF(OH); bond to *O (a back bond)", "note": "Its own record lists a doubt. In its adsorbed complex a proton is shared or has passed to a base.", "r²SCAN+rVV10": -1.74, "CCSD(T) on a cluster": -1.36, "HSE06-D3(BJ)": -1.48, "rev-vdW-DF2": -1.57, "RPBE": -0.73, "ωB97M-V": -1.48}, {"member": "α-quartz SiO₂(0001) with 9.7 geminal silanols per nm²; site 1; (*O)₂SiF(OH); bond to *O (a back bond)", "note": "In its adsorbed complex a proton is shared or has passed to a base.", "r²SCAN+rVV10": -1.46, "CCSD(T) on a cluster": -1.1, "HSE06-D3(BJ)": -1.34, "rev-vdW-DF2": -1.37, "RPBE": -0.72, "ωB97M-V": -1.18}], "agreement": {"margin": 0.03, "all methods but CCSD(T) on a cluster and RPBE": {"on_each_member's_sign": {"agree": 2, "disagree": 0}, "on_each_pair's_order": {"agree": 1, "disagree": 0}}, "all methods": {"on_each_member's_sign": {"agree": 2, "disagree": 0}, "on_each_pair's_order": {"agree": 0, "disagree": 0, "too_close_to_tell": 1}}, "HSE06-D3(BJ) against r²SCAN+rVV10": {"on_each_member's_sign": {"agree": 2, "disagree": 0}, "on_each_pair's_order": {"agree": 1, "disagree": 0}, "mean_difference": 0.19, "mean_absolute_difference_as_percent_of_the_mean_size": 11.9, "mean_absolute_difference_in_changes_between_members_as_percent_of_their_mean_size": 50.0}, "rev-vdW-DF2 against r²SCAN+rVV10": {"on_each_member's_sign": {"agree": 2, "disagree": 0}, "on_each_pair's_order": {"agree": 1, "disagree": 0}, "mean_difference": 0.13, "mean_absolute_difference_as_percent_of_the_mean_size": 8.1, "mean_absolute_difference_in_changes_between_members_as_percent_of_their_mean_size": 28.6}, "ωB97M-V against r²SCAN+rVV10": {"on_each_member's_sign": {"agree": 2, "disagree": 0}, "on_each_pair's_order": {"agree": 1, "disagree": 0}, "mean_difference": 0.27, "mean_absolute_difference_as_percent_of_the_mean_size": 16.9, "mean_absolute_difference_in_changes_between_members_as_percent_of_their_mean_size": 7.1}, "CCSD(T) on a cluster against r²SCAN+rVV10": {"on_each_member's_sign": {"agree": 2, "disagree": 0}, "on_each_pair's_order": {"agree": 1, "disagree": 0}, "mean_difference": 0.37, "mean_absolute_difference_as_percent_of_the_mean_size": 23.1, "mean_absolute_difference_in_changes_between_members_as_percent_of_their_mean_size": 7.1}, "RPBE against r²SCAN+rVV10": {"on_each_member's_sign": {"agree": 2, "disagree": 0}, "on_each_pair's_order": {"agree": 0, "disagree": 0, "too_close_to_tell": 1}, "mean_difference": 0.875, "mean_absolute_difference_as_percent_of_the_mean_size": 54.7, "mean_absolute_difference_in_changes_between_members_as_percent_of_their_mean_size": 96.4}}}, {"quantity": "the reaction energy, in eV", "methods_and_checks": ["Plane-wave PAW DFT on slabs in the DFT code, with no zero-point terms. A learned potential proposed the structures, r²SCAN+rVV10 converged them, and any other method is a single point on those. Where 17 saddles from the same search were set against experiments, mostly for small molecules on silicon and metals, r²SCAN+rVV10's energy from the gas was off by 0.38 eV on average (70% of their mean size), and too low in 16. Against seven measured activation energies of eliminations from silanes, halodisilanes and germanes in the gas, r²SCAN+rVV10 with zero-point terms was off by 0.18 eV on average (8%), and missed our mark on the changes between like reactions (0.28 eV off, or about 100% of their mean size). On those molecules ωB97M-V (7%) and CCSD(T) (5%) met our marks. The highest step of one atom's removal didn't predict the measured activation energies of eight whole etches of Si and SiO₂, and missed our mark. Three of those, all by halogens or their atoms, had a stage for which no path to a stable product was found, and the other five were off by 0.8 eV on average (about 80%). RPBE has no dispersion term, so can put a state that dispersion binds, as it does a large adsorbed molecule, far too high. The methods' agreement is therefore also counted without it. A value “on a cluster” is a hybrid's on the slab, corrected to the named method on a cluster that is cut from it, and so isn't independent of that hybrid's."], "members": [{"member": "amorphous SiO₂ with 4.1 OH per nm²; site 2; (*O)₂SiF(OH); bond to *O (a back bond)", "note": "Its own record lists a doubt. In its adsorbed complex a proton is shared or has passed to a base. It's to the lowest product found, which is at another bond or site than the path. The path's own is -0.42 eV in r²SCAN+rVV10.", "r²SCAN+rVV10": -0.73, "CCSD(T) on a cluster": -0.66, "HSE06-D3(BJ)": -0.62, "rev-vdW-DF2": -0.68, "RPBE": -0.55, "ωB97M-V": -0.69}, {"member": "α-quartz SiO₂(0001) with 9.7 geminal silanols per nm²; site 1; (*O)₂SiF(OH); bond to *O (a back bond)", "note": "In its adsorbed complex a proton is shared or has passed to a base.", "r²SCAN+rVV10": -0.4, "CCSD(T) on a cluster": -0.29, "HSE06-D3(BJ)": -0.22, "rev-vdW-DF2": -0.25, "RPBE": -0.04, "ωB97M-V": -0.33}], "agreement": {"margin": 0.03, "all methods but CCSD(T) on a cluster and RPBE": {"on_each_member's_sign": {"agree": 2, "disagree": 0}, "on_each_pair's_order": {"agree": 1, "disagree": 0}}, "all methods": {"on_each_member's_sign": {"agree": 2, "disagree": 0}, "on_each_pair's_order": {"agree": 1, "disagree": 0}}, "HSE06-D3(BJ) against r²SCAN+rVV10": {"on_each_member's_sign": {"agree": 2, "disagree": 0}, "on_each_pair's_order": {"agree": 1, "disagree": 0}, "mean_difference": 0.145, "mean_absolute_difference_as_percent_of_the_mean_size": 25.7, "mean_absolute_difference_in_changes_between_members_as_percent_of_their_mean_size": 21.2}, "rev-vdW-DF2 against r²SCAN+rVV10": {"on_each_member's_sign": {"agree": 2, "disagree": 0}, "on_each_pair's_order": {"agree": 1, "disagree": 0}, "mean_difference": 0.1, "mean_absolute_difference_as_percent_of_the_mean_size": 17.7, "mean_absolute_difference_in_changes_between_members_as_percent_of_their_mean_size": 30.3}, "ωB97M-V against r²SCAN+rVV10": {"on_each_member's_sign": {"agree": 2, "disagree": 0}, "on_each_pair's_order": {"agree": 1, "disagree": 0}, "mean_difference": 0.055, "mean_absolute_difference_as_percent_of_the_mean_size": 9.7, "mean_absolute_difference_in_changes_between_members_as_percent_of_their_mean_size": 9.1}, "CCSD(T) on a cluster against r²SCAN+rVV10": {"on_each_member's_sign": {"agree": 2, "disagree": 0}, "on_each_pair's_order": {"agree": 1, "disagree": 0}, "mean_difference": 0.09, "mean_absolute_difference_as_percent_of_the_mean_size": 15.9, "mean_absolute_difference_in_changes_between_members_as_percent_of_their_mean_size": 12.1}, "RPBE against r²SCAN+rVV10": {"on_each_member's_sign": {"agree": 2, "disagree": 0}, "on_each_pair's_order": {"agree": 1, "disagree": 0}, "mean_difference": 0.27, "mean_absolute_difference_as_percent_of_the_mean_size": 47.8, "mean_absolute_difference_in_changes_between_members_as_percent_of_their_mean_size": 54.5}}}]}